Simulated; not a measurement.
{"formula": "LiVO2(TeO3)", "space_group": "P2_12_12_1", "property": "elastic stiffness", "method": {"name": "r²SCAN, from the stresses under strains of about 1% with the atoms relaxed, at 0 K", "program": "dft", "known_error": "In our tests of r²SCAN on semiconductors and insulators without moments, the bulk modulus was typically 6% from the measured one (167 crystals), and the shear modulus 4%, mostly too high (57)."}, "notes": ["The constants are the independent ones, in Voigt's notation, with x along a and y in the plane of a and b.", "The first three moduli are a polycrystal's, as Hill's means of Reuss's and Voigt's bounds, and they give the sound speeds and the Debye temperature. The hydrostatic bulk modulus is a single crystal's, in the limit of zero pressure. The minimum conductivity is Cahill's estimate of what vibrations alone would carry in the same solid fully disordered, at high temperature, and isn't the crystal's.", "An elastically stable crystal can still have unstable vibrations.", "The values leave out spin–orbit coupling.", "The remaining notes are on the crystal's structure and ground state.", "In a chromate or an alkali metal's vanadate, the gap in r²SCAN can be too wide, as four were by 15 to 23% in our tests."], "caution": "The crystal's structure or ground state is in some doubt; see the notes after the results.", "structure": {"cell": {"a": 5.132, "b": 8.331, "c": 9.577}, "sites": [["Li", "4a", 0.037, 0.1195, 0.0262], ["V", "4a", 0.0419, 0.4767, 0.1482], ["Te", "4a", 0.037, 0.1845, 0.6466], ["O", "4a", 0.1589, 0.508, 0.3094], ["O", "4a", 0.1647, 0.0238, 0.5312], ["O", "4a", 0.1843, 0.6758, 0.0811], ["O", "4a", 0.2156, 0.1006, 0.8077], ["O", "4a", 0.2124, 0.3244, 0.0897]], "relaxed_in": "r²SCAN", "starting_structure": "a calculated one from the Materials Project"}, "values": {"bulk_modulus_GPa": 39.6, "shear_modulus_GPa": 29.8, "young_modulus_GPa": 71.5, "poisson_ratio": 0.2, "elastically_stable": true, "elastic_constants_GPa": {"C11": 59.7, "C12": 15.7, "C13": 27.8, "C22": 81.1, "C23": 27.7, "C33": 80.0, "C44": 31.7, "C55": 41.5, "C66": 30.2}, "density_g_per_cm3": 4.31, "hydrostatic_bulk_modulus_GPa": 38.9, "bulk_modulus_bounds_GPa": [38.9, 40.4], "shear_modulus_bounds_GPa": [29.0, 30.7], "universal_anisotropy_index": 0.33, "bulk_over_shear_modulus": 1.33, "young_moduli_along_x_y_z_GPa": [49.5, 70.8, 61.7], "linear_compressibilities_along_x_y_z_per_TPa": [12.1, 8.12, 5.5], "longitudinal_sound_speed_km_per_s": 4.29, "transverse_sound_speed_km_per_s": 2.63, "mean_sound_speed_km_per_s": 2.9, "debye_temperature_K": 370, "minimum_lattice_thermal_conductivity_W_per_m_K": 0.97}, "ground_state": {"method": "r²SCAN", "program": "dft", "energy_above_hull_meV_per_atom": 0, "magnetic_order": "none"}, "notes_on_the_results": {"notes": ["The remaining notes are on the crystal's structure and ground state.", "Learned potentials relaxed some other structures of this formula and put them higher, and DFT didn't calculate them, so one may still be lower."]}, "run_times": {"this_property": ["r²SCAN relaxation in a fixed cell for the elastic constants, 7 runs (32 atoms, 54 k-points): from 30 s (6 steps) to 2.3 min (8 steps) on 16 vCPUs, summing to 12 min."]}}